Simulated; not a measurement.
{"material": "amorphous C₅₀H₅₀ at 1.337 g/cm³", "family": "covalent amorphous films", "design": {"base": "C", "second": "H", "second_percent": 50, "third": null, "third_percent": 0, "fourth": null, "fourth_percent": 0, "packing": 60}, "nominal_atomic_percent": {"C": 50.0, "H": 50.0}, "method": "One cell of this glass, which learned potentials quenched from the melt and DFT then relaxed. One cell's values scatter about the glass's. Springs hindered gas molecules from forming while it was hot, and where there is Si they also hinder any O from bonding to C or H. The density is an input. So fast a quench leaves far more dangling bonds than a real film has, and the composition may really crystallise or unmix. VASP then calculated the cells in r²SCAN+rVV10 at one k-point, without spin. A cell counts as relaxed if no force is over 0.15 eV/Å. A learned potential proposes how the ions follow a strain or a field, and directions in which it slides are pinned. That can leave one cell's modulus a fifth too high. The moduli are Voigt's averages, an upper bound. Neighbours are counted within 0.4 Å of the sum of their covalent radii but not across four-membered rings, and their means are over the atoms other than hydrogen. The mean bond length averages each kind of bond's median, and leaves out bonds to hydrogen. The formation energy is from the elements' crystals and molecules, whose runs had their own cutoff and k-meshes, with no correction. The electrons' responses are plain r²SCAN's. The spectrum is of independent electrons on a finer mesh, with the empty bands raised by HSE06's shift. The index is at 633 nm, from ε∞ in a finite field, with that spectrum's dispersion. A defect's absorption can pull a cell's index below √ε∞.", "check_against_measurements": {"summary": "Against measurements on deposited films, at their measured densities, this method's mean error, and its root-mean-square error in a change, were: Young's modulus 15% high and 31% (9 cases, and 4 with no value); index 31% high and 76% (10 cases, and 7 with no value); dielectric constant κ 4% low and 23% (13 cases, and 1 with no value). Over amorphous materials of all sorts, they were 1% high and 2% for 50 bond lengths, and 1% high and 13% for 53 coordination numbers. The index did no better than predicting no change. No formation energy or thermal conductivity was compared.", "properties": {"Young's modulus": {"bar": "missed, with an error in a change of 31%, against a bar of 22% and 143% for predicting no change", "least_change_taken_as_resolved": "37%"}, "dielectric constant κ": {"bar": "missed, with an error in a change of 23%, against a bar of 15% and 40% for predicting no change", "least_change_taken_as_resolved": "27%"}, "mean bond length": {"bar": "missed, with an error in a change of 2.7% among films, against a bar of 2% and 22% for predicting no change", "least_change_taken_as_resolved": "4%"}, "mean coordination number": {"bar": "missed, with an error in a change of 13% (15% among films), against a bar of 10% and 69% for predicting no change", "least_change_taken_as_resolved": "17%"}}, "failed": {"refractive index": "an error in a change of 76%, against a bar of 3.5% and 18% for predicting no change"}}, "atoms_in_the_cell": {"C": 76, "H": 76}, "density_g_per_cm3": 1.337, "youngs_modulus_gpa": 36.558, "mean_coordination": 3.342, "mean_bond_length_angstrom": 1.468, "formation_energy_ev_per_atom": 0.047, "pressure_gpa": 1.651, "bulk_modulus_gpa": 30.55, "shear_modulus_gpa": 14.055, "hse06_gap_between_levels_at_gamma_ev": 0.225, "failures": ["It gave no response to a field. Its gap in r²SCAN is under 0.25 eV, which is too narrow for a finite field."], "structure_from_the_learned_potential": {"cubic_cell_side_angstrom": 10.711, "positions_angstrom": {"C": [[6.296, 4.65, 4.511], [4.692, 2.707, 1.838], [2.086, 0.016, 10.223], [5.093, 1.13, 10.631], [5.564, 6.63, 5.922], [1.148, 1.86, 0.808], [3.678, 2.382, 5.72], [1.705, 3.83, 5.356], [4.018, 8.626, 6.347], [2.519, 8.18, 10.351], [7.472, 8.306, 4.184], [6.712, 0.304, 8.345], [8.358, 6.089, 7.875], [10.008, 5.6, 4.123], [3.384, 9.575, 5.504], [5.605, 2.106, 9.676], [2.806, 9.542, 8.264], [6.376, 1.727, 8.622], [8.822, 3.876, 1.087], [3.888, 7.743, 0.117], [5.115, 5.744, 6.99], [1.918, 1.096, 7.993], [2.414, 10.636, 7.425], [9.864, 2.297, 4.263], [1.8, 1.119, 9.367], [1.868, 4.269, 1.138], [1.323, 2.966, 3.082], [2.573, 10.511, 6.028], [1.905, 3.969, 3.89], [1.5, 3.056, 1.68], [0.568, 4.578, 7.354], [1.464, 2.285, 7.202], [0.934, 3.425, 8.025], [4.373, 1.475, 1.052], [8.034, 7.674, 2.054], [2.083, 5.419, 1.959], [2.303, 2.829, 6.074], [6.388, 6.106, 4.845], [1.378, 7.455, 0.456], [0.196, 8.382, 4.974], [0.709, 3.27, 9.395], [7.954, 3.66, 8.254], [10.695, 7.841, 0.796], [6.297, 10.093, 9.435], [1.932, 6.744, 1.635], [3.19, 6.097, 4.099], [2.441, 9.52, 9.672], [7.196, 8.09, 10.606], [6.917, 2.711, 7.632], [9.617, 9.151, 9.617], [8.058, 8.756, 3.039], [10.216, 9.348, 5.916], [7.407, 6.6, 2.612], [1.2, 2.178, 10.066], [7.059, 6.935, 3.977], [8.268, 4.848, 7.417], [1.947, 0.492, 0.946], [3.345, 0.551, 1.649], [5.146, 3.528, 9.809], [0.216, 5.873, 5.271], [5.516, 10.475, 10.45], [9.626, 8.319, 0.098], [0.793, 4.727, 5.996], [3.85, 5.577, 7.381], [8.536, 2.435, 0.715], [7.153, 8.847, 9.341], [0.542, 7.111, 5.662], [8.478, 10.135, 2.715], [8.23, 10.697, 8.135], [0.51, 1.865, 3.685], [3.632, 8.573, 7.692], [4.995, 7.849, 5.677], [1.72, 7.062, 9.755], [8.474, 9.483, 8.991], [8.298, 7.98, 0.647], [2.398, 5.129, 3.334]], "H": [[8.427, 4.588, 0.361], [4.052, 3.569, 1.643], [7.333, 8.872, 5.092], [7.476, 2.249, 0.566], [6.094, 3.291, 7.216], [5.893, 5.152, 7.447], [5.66, 4.083, 10.595], [9.124, 5.063, 4.467], [10.466, 4.985, 3.354], [8.183, 6.318, 8.921], [9.979, 3.055, 5.034], [8.865, 1.761, 1.504], [9.267, 8.923, 6.233], [8.445, 10.547, 7.078], [10.414, 7.423, 1.757], [4.569, 2.476, 2.897], [4.629, 8.078, 10.115], [1.993, 4.379, 0.076], [1.178, 7.221, 6.539], [9.206, 2.696, 3.494], [0.339, 1.07, 2.962], [7.616, 3.987, 9.235], [5.336, 9.793, 0.555], [4.157, 8.15, 1.092], [2.623, 6.975, 4.415], [10.54, 9.646, 9.333], [9.889, 4.073, 1.187], [3.953, 6.658, 0.193], [4.287, 3.262, 5.524], [7.134, 4.323, 3.897], [5.249, 8.274, 4.713], [6.26, 4.029, 5.402], [2.081, 0.501, 5.38], [6.796, 8.237, 8.492], [8.629, 6.906, 7.22], [9.538, 10.194, 2.442], [10.026, 10.304, 5.426], [4.022, 6.462, 3.492], [8.457, 4.655, 6.366], [7.132, 5.692, 2.104], [9.646, 6.51, 3.664], [6.19, 0.012, 7.416], [2.216, 6.116, 9.585], [9.039, 2.136, 10.506], [3.577, 5.633, 4.994], [3.718, 1.774, 4.813], [8.869, 0.807, 8.468], [4.082, 3.553, 10.051], [9.366, 1.442, 4.72], [1.121, 8.838, 4.609], [5.724, 3.013, 1.678], [7.37, 2.187, 6.785], [4.137, 1.801, 6.518], [8.293, 0.09, 3.555], [3.038, 6.122, 6.926], [3.581, 4.869, 8.151], [5.38, 4.452, 3.946], [5.296, 4.076, 8.891], [2.102, 7.429, 2.46], [8.377, 4.124, 2.048], [0.025, 5.336, 7.894], [0.101, 9.535, 6.809], [6.27, 7.757, 0.336], [1.07, 1.414, 4.502], [4.047, 7.797, 8.311], [0.55, 1.934, 6.675], [3.175, 0.821, 2.694], [0.173, 4.058, 9.91], [3.703, 10.231, 1.642], [0.108, 1.607, 1.045], [8.875, 3.093, 8.427], [0.975, 7.329, 9.016], [7.912, 10.508, 1.856], [1.35, 10.495, 1.527], [3.571, 9.538, 4.437], [10.275, 8.209, 4.109]]}}, "structure_relaxed_by_dft": {"cubic_cell_side_angstrom": 10.711, "positions_angstrom": {"C": [[6.293, 4.585, 4.522], [4.599, 2.765, 1.883], [2.075, 0.015, 10.206], [5.061, 1.212, 10.65], [5.556, 6.578, 5.909], [1.096, 1.842, 0.794], [3.768, 2.439, 5.779], [1.726, 3.811, 5.325], [3.994, 8.587, 6.328], [2.466, 8.166, 10.309], [7.48, 8.248, 4.191], [6.671, 0.385, 8.334], [8.368, 6.132, 7.833], [10.048, 5.603, 4.072], [3.447, 9.594, 5.495], [5.67, 2.204, 9.747], [2.788, 9.538, 8.236], [6.392, 1.814, 8.663], [8.736, 3.801, 1.136], [3.858, 7.751, 0.049], [5.164, 5.715, 7.031], [1.991, 1.134, 7.992], [2.479, 10.671, 7.415], [9.867, 2.271, 4.291], [1.824, 1.133, 9.36], [1.736, 4.274, 1.134], [1.316, 2.917, 3.083], [2.676, 10.573, 6.022], [1.915, 3.94, 3.868], [1.424, 3.037, 1.678], [0.575, 4.591, 7.329], [1.519, 2.308, 7.198], [0.926, 3.434, 8.013], [4.323, 1.535, 1.06], [7.992, 7.661, 2.033], [2.028, 5.411, 1.945], [2.353, 2.836, 6.057], [6.374, 6.049, 4.826], [1.347, 7.432, 0.408], [0.24, 8.397, 4.948], [0.645, 3.249, 9.366], [8.059, 3.681, 8.21], [10.635, 7.768, 0.726], [6.22, 10.159, 9.398], [1.934, 6.746, 1.594], [3.174, 6.086, 4.074], [2.403, 9.512, 9.639], [7.124, 8.157, 10.598], [6.932, 2.788, 7.655], [9.56, 9.197, 9.62], [8.059, 8.717, 3.051], [10.263, 9.344, 5.919], [7.397, 6.563, 2.588], [1.171, 2.171, 10.054], [7.05, 6.879, 3.959], [8.343, 4.883, 7.375], [1.92, 0.48, 0.931], [3.314, 0.574, 1.65], [5.346, 3.657, 9.958], [0.259, 5.871, 5.223], [5.413, 10.539, 10.397], [9.57, 8.314, 0.072], [0.796, 4.711, 5.962], [3.915, 5.444, 7.415], [8.444, 2.339, 0.845], [7.086, 8.916, 9.329], [0.602, 7.111, 5.612], [8.562, 10.082, 2.768], [8.184, 0.024, 8.1], [0.495, 1.807, 3.695], [3.552, 8.516, 7.654], [4.956, 7.776, 5.651], [1.693, 7.03, 9.698], [8.418, 9.542, 8.993], [8.235, 7.995, 0.623], [2.378, 5.112, 3.302]], "H": [[8.272, 4.48, 0.414], [3.957, 3.631, 1.694], [7.385, 8.781, 5.128], [7.375, 2.123, 0.844], [6.108, 3.409, 7.298], [5.991, 5.25, 7.548], [5.935, 4.118, 0.046], [9.117, 5.156, 4.434], [10.463, 4.909, 3.343], [8.179, 6.353, 8.883], [10.023, 3.004, 5.083], [8.893, 1.704, 1.61], [9.327, 8.901, 6.259], [8.362, 10.516, 7.045], [10.34, 7.259, 1.643], [4.441, 2.505, 2.933], [4.579, 8.116, 10.033], [1.758, 4.41, 0.067], [1.266, 7.214, 6.473], [9.224, 2.727, 3.537], [0.29, 1.047, 2.94], [7.811, 3.999, 9.224], [5.197, 9.839, 0.481], [4.128, 8.157, 1.029], [2.634, 7.01, 4.297], [10.488, 9.702, 9.358], [9.807, 4.016, 1.142], [3.955, 6.663, 0.112], [4.366, 3.349, 5.738], [7.071, 4.27, 3.826], [5.184, 8.178, 4.671], [6.39, 3.991, 5.431], [2.277, 0.629, 5.382], [6.752, 8.29, 8.473], [8.599, 6.968, 7.18], [9.653, 10.104, 2.645], [10.041, 10.306, 5.446], [4.073, 6.359, 3.51], [8.551, 4.702, 6.322], [7.117, 5.663, 2.064], [9.774, 6.517, 3.556], [6.137, 0.152, 7.39], [2.214, 6.098, 9.501], [8.834, 2.021, 10.584], [3.469, 5.646, 5.02], [3.917, 1.913, 4.829], [8.853, 0.846, 8.375], [4.293, 3.775, 10.235], [9.336, 1.418, 4.723], [1.156, 8.874, 4.574], [5.637, 3.086, 1.784], [7.303, 2.243, 6.777], [4.168, 1.809, 6.575], [8.283, 0.067, 3.561], [3.047, 5.884, 6.941], [3.713, 4.754, 8.227], [5.32, 4.334, 4.084], [5.531, 4.239, 9.063], [2.183, 7.456, 2.379], [8.365, 4.082, 2.122], [0.082, 5.39, 7.863], [0.168, 9.533, 6.802], [6.19, 7.857, 0.337], [1.032, 1.284, 4.487], [3.86, 7.677, 8.255], [0.616, 1.912, 6.657], [3.112, 0.857, 2.691], [0.036, 3.999, 9.86], [3.696, 10.256, 1.674], [0.058, 1.565, 1.018], [8.968, 3.07, 8.293], [0.928, 7.292, 8.971], [8.135, 10.444, 1.826], [1.338, 10.468, 1.518], [3.679, 9.584, 4.432], [10.305, 8.231, 4.084]]}}, "run_times": ["melt and quenches on learned NEPs in LAMMPS, and an anneal on PET-MAD-S 1.6, 6 runs (152 atoms): 7,470 to 9,000 s each on 4 vCPUs (AMD EPYC).", "r²SCAN+rVV10 relaxation in VASP, 4 runs (152 atoms): 888 to 2,367 s each on 16 vCPUs (AMD EPYC, Intel Xeon).", "a step, with no result, 3 runs: 76 to 2,284 s each on 16 vCPUs (AMD EPYC, Intel Xeon).", "r²SCAN+rVV10 elastic constants in VASP, 4 runs (152 atoms): 869 to 1,701 s each on 16 vCPUs (AMD EPYC, Intel Xeon).", "HSE06 levels in VASP, 3 runs (152 atoms): 109 to 944 s each on 16 vCPUs (AMD EPYC).", "r²SCAN optical spectrum in VASP, 3 runs (152 atoms): 436 to 809 s each on 16 vCPUs (AMD EPYC)."]}